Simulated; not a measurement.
{"formula": "Rb2MnCl2F2", "space_group": "I4/mmm", "property": "band gap", "method": {"name": "HSE06, without phonons or spin–orbit coupling", "program": "dft"}, "notes": ["Whether the gap is direct is judged in the zone of the magnetic cell, which is twice as large as the crystal's primitive cell and folds its bands.", "Excitations within a partly filled d shell can absorb light far below this gap.", "The remaining notes are on the crystal's structure and ground state.", "r²SCAN+U can choose the wrong magnetic order, or give one to a crystal that really has none."], "structure": {"cell": {"a": 4.462, "c": 15.764}, "sites": [["Rb", "4e", 0, 0, 0.3728], ["Mn", "2a", 0, 0, 0], ["Cl", "4e", 0, 0, 0.1588], ["F", "4c", 0, 0.5, 0]], "relaxed_in": "r²SCAN+U (U = 1.7 eV on Mn)", "starting_structure": "a calculated one from the Alexandria database"}, "values": {"band_gap_eV": 5.62, "gap_type": "indirect", "least_direct_gap_eV": 5.8, "sizes_of_the_largest_moments_within_atomic_spheres_μB": {"Mn": 4.35}}, "ground_state": {"method": "r²SCAN+U", "program": "dft", "energy_above_hull_meV_per_atom": 17, "band_gap_eV": 4.82, "magnetic_order": "antiferromagnetic"}, "notes_on_the_results": {"on_the_method": {"known_error": "We have no test on such salts of divalent manganese, and in our tests on ten ionic halides without moments, to which it gave 4 to 6 eV, HSE06 was 1.1 to 2.6 eV narrower than the measured band gap."}}, "run_times": {"this_property": ["HSE06 single point with band energies (14 atoms, 3×3×3 k-mesh, bands at 5 k-points, spin-polarised): 33 s on 16 vCPUs (Intel Xeon)."]}}